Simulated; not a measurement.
{"formula": "SrCu2(SeO3)2Cl2", "space_group": "P2_1", "property": "surface energy and band edges", "of": {"face": "(1 0 1)", "termination": "CuCl, with SeO at 0.22 Å beneath it as cut"}, "method": {"name": "r²SCAN on a slab, with HSE06 for the band edges that are marked so", "program": "dft", "known_error": "Magnets with a gap are untested, and on ten faces of other crystals ionisation energies were on average 0.8 eV too low in r²SCAN and 0.4 eV off in HSE06, and up to 1.7 and 1.1 too low."}, "notes": ["The slab was started in the crystal's magnetic order, and no other was tried at the face.", "The band edges are the crystal's own, and leave out the face's states in the gap.", "The moments are sizes, for each element's outermost atoms, however deep those lie. Each is within a sphere whose radius is about 0.4 of its atom's shortest bond, so a change in that bond at the face changes the value by that alone.", "The cut breaks 4.9 Sr–O (2.67 to 2.75 Å), 2.4 Cu–Cl (2.31 Å), 2.4 Cu–O (1.96 Å) and 2.4 Sr–Cl (2.93 Å) bonds per nm², for the two new faces together.", "The slab's atoms weren't shaken in DFT, so any distortion that orders the orbitals at the face may have been missed. In our tests with a U on six faces whose ions have a choice of orbitals, shaking lowered two surface energies, by 12 and 23%.", "The slab is bare and stoichiometric. A learned potential (PET-OMat) chose its cut and starting positions, from which r²SCAN relaxed it, with its middle held. A reconstruction may have been missed.", "The remaining notes are on the crystal's structure and ground state.", "r²SCAN can choose the wrong magnetic order, or give one to a crystal that really has none."], "caution": "The crystal's structure or ground state is in some doubt; see the notes after the results.", "values": {"surface_energy_J_per_m2": 0.35, "ionisation_energy_eV": 6.44, "electron_affinity_eV": 5.08, "ionisation_energy_hse06_eV": 7.57, "electron_affinity_hse06_eV": 3.99, "gap_at_face_eV": 1.23, "filled_surface_states_above_valence_top_eV": 0.12, "tensile_surface_stress_averaged_over_directions_N_per_m": -0.2, "outer_atoms_move_out_from_slab_middle_A": {"Cu": -0.76, "Cl": -0.11}, "moment_within_spheres_of_topmost_atoms_μB": {"Cu": 0.61}, "their_moment_within_spheres_in_the_crystal_μB": {"Cu": 0.66}}, "structure": {"cell": {"a": 7.178, "b": 7.224, "c": 8.074, "beta": 96.11}, "sites": [["Sr", "2a", 0.1266, 0, 0.0692], ["Cu", "2a", 0.3023, 0.9887, 0.5892], ["Cu", "2a", 0.3628, 0.5075, 0.0958], ["Se", "2a", 0.128, 0.6529, 0.3827], ["Se", "2a", 0.354, 0.3584, 0.7865], ["Cl", "2a", 0.1197, 0.7512, 0.7826], ["Cl", "2a", 0.4463, 0.2877, 0.376], ["O", "2a", 0.1068, 0.1744, 0.6156], ["O", "2a", 0.1439, 0.6247, 0.1709], ["O", "2a", 0.1874, 0.8836, 0.3846], ["O", "2a", 0.2079, 0.336, 0.945], ["O", "2a", 0.4389, 0.1347, 0.7675], ["O", "2a", 0.4695, 0.9406, 0.0725]], "relaxed_in": "r²SCAN", "starting_structure": "a calculated one from the Materials Project", "slab": {"atoms": 104, "thickness_A": 20.3, "surface_cell": {"a": 7.22, "b": 11.36, "gamma": 90.0}}}, "ground_state": {"method": "r²SCAN", "program": "dft", "energy_above_hull_meV_per_atom": 0, "magnetic_order": "ferrimagnetic"}, "notes_on_the_results": {"notes": ["Another cut of this face gives 0.43 J/m².", "The remaining notes are on the crystal's structure and ground state.", "Its opposed Cu moments are equal, as in an antiferromagnet, and it counts as ferrimagnetic only because no symmetry relates their sites.", "Without a U, the gap in r²SCAN of a compound with moments on an open d shell can be several times too narrow."]}, "run_times": {"this_property": ["The learned potential PET-OMat, first guess at the structure, which DFT may not use (26 atoms): 9 s on 4 vCPUs (Intel Xeon).", "The learned potential PET-OMat, screening and relaxations of candidate slabs, 4 runs: from 2.0 min (at most 96 atoms, 1 face) to 8.8 min (at most 96 atoms, 11 faces) on 16 vCPUs (AMD EPYC), summing to 19 min.", "r²SCAN relaxation in a fixed cell, 8 runs (spin-polarised, cell with vacuum): from 69 s (52 atoms, 9 k-points, 7 steps) to 4.2 min (78 atoms, 6 k-points, 7 steps) on 16 vCPUs, summing to 22 min.", "r²SCAN single point, 16 runs (spin-polarised): from 13 s (26 atoms, 30 k-points) to 2.9 min (78 atoms, 6 k-points, cell with vacuum) on 16 vCPUs, summing to 19 min.", "r²SCAN single point with band energies, 5 runs (spin-polarised): from 14 s (26 atoms, 3×3×3 k-mesh, bands at 1 k-point) to 6.1 min (104 atoms, 12 k-points, bands at 14 k-points, cell with vacuum) on 16 vCPUs, summing to 16 min.", "HSE06 single point with band energies (26 atoms, 3×3×3 k-mesh, bands at 5 k-points, spin-polarised): 1.8 min on 16 vCPUs (AMD EPYC).", "HSE06 single point, 4 runs (spin-polarised, cell with vacuum): from 2.1 min (52 atoms, 4 k-points) to 14 min (78 atoms, 6 k-points) on 16 vCPUs (AMD EPYC), summing to 23 min.", "Together these used 27 vCPU-hours.", "These runs were for 4 cuts of its faces together."]}}